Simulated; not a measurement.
{"formula": "MoCrAs2", "space_group": "Imm2", "property": "Bader charges", "method": {"name": "r²SCAN, with Bader's analysis of the density", "program": "our DFT code", "known_error": "In our tests on over 100 crystals, our DFT code's and VASP's mean charges of an element differed by 0.01 e in the median, and by about 0.3 e at most, in perchlorates, where our DFT code's match a calculation with all the electrons."}, "notes": ["A Bader charge is not an oxidation state: in a salt it's usually smaller, and in an alloy it also counts how the atoms share the space.", "Our own script averages the atoms' charges, and gives any maximum of the density on a bond between two like atoms of a non-metal or metalloid to those atoms.", "Electrons between the atoms, as in an electride, count as an atom's unless the density has a maximum there.", "The remaining notes are on the crystal's structure and ground state.", "r²SCAN puts the magnetic metals Cr, Fe and Co too low in energy beside many of their compounds, so one that has been made can seem unstable, most of all where that element is among its competing phases.", "r²SCAN can give a metal moments that are too large, or that the real one lacks, and can choose the wrong order."], "caution": "The crystal's structure or ground state is in some doubt; see the notes after the results.", "structure": {"cell": {"a": 3.329, "b": 3.377, "c": 11.269}, "sites": [["Mo", "2a", 0, 0, 0], ["Cr", "2b", 0, 0.5, 0.2403], ["As", "2a", 0, 0, 0.4092], ["As", "2b", 0, 0.5, 0.6689]], "relaxed_in": "r²SCAN", "starting_structure": "a calculated one from the Alexandria database"}, "values": {"mean_charges_e": {"Mo": 0.66, "Cr": 0.9, "As": -0.78}, "mean_basin_volumes_Å3": {"Mo": 15.5, "Cr": 10.9, "As": 18.5}}, "ground_state": {"method": "r²SCAN", "program": "our DFT code", "energy_above_hull_meV_per_atom": 146, "magnetic_order": "antiferromagnetic"}, "notes_on_the_results": {"notes": ["The remaining notes are on the crystal's structure and ground state.", "Another structure of this formula, one from the Materials Project in space group Pmc2_1, lies 56 meV per atom below the crystal."]}, "run_times": {"this_property": ["Our DFT code, r²SCAN single point with Bader charges (8 atoms, 726 k-points, spin-polarised): 88 s on 16 vCPUs (Intel Xeon)."]}}